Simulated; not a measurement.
{"formula": "CdMoTeO6", "space_group": "P-42_1m", "property": "the gap in a hybrid made for molecules, with unscreened exchange at long range", "method": {"name": "a long-range corrected hybrid, starting from the crystal as relaxed in r²SCAN+rVV10", "program": "dft", "settings": {"hybrid": "CAM-B3LYP"}, "run_in": "CAM-B3LYP", "as_run": ["The DFT code calculated the crystal as relaxed in r²SCAN+rVV10, with no atom moved, in CAM-B3LYP, which has 19% exact exchange at short range and 65% at long range, with parameters fitted to molecules."], "in_general": "CAM-B3LYP (Yanai et al., 2004) and LC-ωPBE (Vydrov and Scuseria, 2006) lack a crystal's screening. Spin–orbit coupling and zero-point motion are left out. Allowing for those, in our tests CAM-B3LYP's gaps were 1 to 3 eV too wide in semiconductors and main-group oxides, and LC-ωPBE's 4 to 5, reaching 5 and 7 with partly filled d shells. CAM-B3LYP was within about 1 eV in alkali halides and alkaline-earth fluorides. The DFT code gives the levels and the moments. Our own scripts find the band edges, taking levels between the k-mesh's points from a like hybrid of shorter range."}, "notes": ["The DFT code calculated the crystal as relaxed in r²SCAN+rVV10, with no atom moved, in CAM-B3LYP, which has 19% exact exchange at short range and 65% at long range, with parameters fitted to molecules."], "values": {"band_gap_by_CAM-B3LYP_in_eV": 7.32}, "structure": {"cell": {"a": 5.261, "c": 8.991}, "sites": [["Cd", "2a", 0, 0, 0], ["Mo", "2c", 0, 0.5, 0.3155], ["Te", "2c", 0, 0.5, 0.7383], ["O", "4e", 0.1821, 0.6821, 0.4321], ["O", "4e", 0.2823, 0.7823, 0.7869], ["O", "4e", 0.306, 0.806, 0.1258]], "relaxed_in": "r²SCAN+rVV10", "starting_structure": "a measured one from the Crystallography Open Database"}, "notes_on_the_results": {"notes": ["Band gap (CAM-B3LYP): 7.32 eV, indirect, from A to a point near k = (0.46, 0, 0.5). The least direct gap is 7.41 eV, at a point near k = (0.46, 0, 0.5). r²SCAN+rVV10's own gap is 3.46 eV, from a point near k = (0.21, 0, 0.5) to a point near k = (0.46, 0, 0.5), and its least direct gap is 3.54 eV. Here k is in the reciprocal axes of the conventional cell."]}, "run_times": {"this_calculation": ["CAM-B3LYP single point (18 atoms, 32 k-points): 45 s on 16 vCPUs (Intel Xeon).", "The DFT code, double-range-separated hybrid single point with band energies (18 atoms, 32 k-points, bands at 3 k-points): 51 s on 16 vCPUs (AMD EPYC).", "Together these used 26 vCPU-minutes."]}}